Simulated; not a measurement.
{"formula": "ErRh4B4", "space_group": "I4_1/acd", "property": "electric field gradients and quadrupole couplings", "method": {"name": "r²SCAN", "program": "our DFT code", "known_error": "In our tests on 74 crystals, 83 quadrupole couplings of various elements lay typically 10% from the measured ones, and within 25% four times in five, though small ones can be far off."}, "notes": ["The gradients are for atoms at rest. Vzz is the tensor's principal value of largest size. A coupling is the size of eQVzz/h, for the isotope's tabulated quadrupole moment Q (Stone, IAEA, INDC(NDS)-0833, 2021).", "In our tests on five metals of lanthanides with 4f in the core, each relaxed in both codes, our DFT code's and VASP's gradients at atoms other than the lanthanide and Pt differed by up to a quarter, and small ones and their asymmetries by more.", "Any hyperfine field from the 4f moments of Er is left out.", "The remaining notes are on the crystal's structure and ground state.", "A real form can lie above another if it is made at high pressure or temperature. DFT can also misrank two forms, as r²SCAN puts rutile above anatase, and hcp Co above bcc.", "Er is calculated as trivalent, with its 4f electrons held in the core, so their moment and levels are left out. Its PAW file is pslibrary's, regenerated with an added f projector that was set by agreement with VASP."], "caution": "Some of these results are doubtful; see the notes after them.", "structure": {"origin_choice": 2, "cell": {"a": 7.481, "c": 14.802}, "sites": [["Er", "8b", 0, 0.25, 0.125], ["Rh", "32g", 0.1161, 0.0969, 0.4385], ["B", "32g", 0.1395, 0.0802, 0.2932]], "relaxed_in": "r²SCAN", "starting_structure": "a measured one from the Crystallography Open Database"}, "values": {"sites": {"Er": {"Vzz_1e21_V_per_m2": null}, "Rh": {"Vzz_1e21_V_per_m2": -1.26, "asymmetry": 0.81}, "B": {"Vzz_1e21_V_per_m2": -0.53, "asymmetry": 0.42, "Vzz_axis": "towards a neighbouring B", "isotope": "11B", "quadrupole_coupling_size_MHz": 0.515, "highest_NQR_line_MHz": 0.265}}}, "ground_state": {"method": "r²SCAN", "program": "our DFT code", "energy_above_hull_meV_per_atom": 21, "magnetic_order_without_4f_moments": "none"}, "notes_on_the_results": {"notes": ["In 10²¹ V/m², Vzz comes out as −10.7 (asymmetry 0.36) at Er. That isn't given as a value, since the 4f electrons are frozen as a round shell, which leaves out their own gradient.", "By Löwdin's projections, B's p orbital along the axis of Vzz holds 0.88 electrons, and the two across it 0.84 each on average. These counts move charge from anions to cations, so they compare only between sites with like neighbours, and to about 0.03 electron. In our tests an imbalance of under 0.2 electron followed the gradient poorly.", "At Rh, a coarser mesh of k-points may change the gradient by up to a quarter, or by 0.04 × 10²¹ V/m² where it is small.", "Where the asymmetry is near 1, Vzz's sign and axis say little.", "The remaining notes are on the crystal's structure and ground state.", "Another structure of this formula, one from the Materials Project in space group Ccce, lies 6 meV per atom below the crystal."]}, "run_times": {"this_property": ["Our DFT code, r²SCAN single point with electric field gradients, 2 runs (36 atoms): 14 s (147 k-points) and 29 s (245 k-points) on 16 vCPUs (Intel Xeon).", "Our DFT code, r²SCAN single point (36 atoms, 245 k-points): 70 s on 16 vCPUs (Intel Xeon).", "Together these used 30 vCPU-minutes."]}}